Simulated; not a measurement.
{"formula": "CuAg9Au2", "space_group": "P-1", "property": "plasma frequency and Fermi velocity", "method": {"name": "r²SCAN", "program": "The DFT code and BoltzTraP2 26.3.1", "known_error": "In our tests on 28 metals, its plasma frequencies missed the measured ones by 13% in the median and were mostly too high, most of all in the magnets Fe and FeSn, at 1.7 and 2.6 times the measured."}, "notes": ["The sums over the Fermi surface are at 300 K, without spin–orbit coupling. The plasma frequency is Drude's, unscreened. All electrons are taken to have one mean free path λ, which isn't calculated. Correlations that make electrons heavier are left out."], "caution": "Some of these results are doubtful; see the notes after them.", "structure": {"cell": {"a": 4.999, "b": 6.391, "c": 6.474, "alpha": 84.43, "beta": 82.21, "gamma": 82.6}, "sites": [["Cu", "1a", 0, 0, 0], ["Ag", "1h", 0.5, 0.5, 0.5], ["Ag", "2i", 0.0026, 0.3292, 0.6708], ["Ag", "2i", 0.2443, 0.2467, 0.2481], ["Ag", "2i", 0.2495, 0.9191, 0.5875], ["Ag", "2i", 0.5002, 0.1644, 0.8361], ["Au", "2i", 0.2473, 0.5951, 0.9177]], "relaxed_in": "r²SCAN", "starting_structure": "a calculated one from the Alexandria database"}, "values": {"plasma_frequency_eV": 7.57, "rms_fermi_velocity_1e5_m_per_s": 12.0, "resistivity_times_mean_free_path_1e-16_ohm_m2": 10.7, "lowest_plasma_frequency_eV": 7.27, "highest_plasma_frequency_eV": 8.02, "resistivity_times_mean_free_path_along_best_axis_1e-16_ohm_m2": 9.69, "resistivity_times_mean_free_path_along_worst_axis_1e-16_ohm_m2": 11.5}, "ground_state": {"method": "r²SCAN", "program": "dft", "energy_above_hull_meV_per_atom": 38, "magnetic_order": "none"}, "notes_on_the_results": {"notes": ["The plasma frequency is 8.02 eV at 16° from the normal to the bc plane, 7.40 at 15° from b and 7.27 at 11° from c, with a root mean square of 7.57. On their own k-mesh, these sums have 0.26 states per eV and atom at the Fermi level.", "The resistivity times λ is 9.69 × 10⁻¹⁶ Ω m² at 14° from the normal to the bc plane, 11.1 at 13° from b and 11.5 at 10° from c, with a harmonic mean of 10.7.", "These figures aren't quite converged: between the two densest k-meshes that were used, the lowest, the middle and the highest plasma frequency differ by 0.30, 0.31 and 0.09 eV, and their root mean square by 3%.", "A check of the slopes at some points suggests that the interpolation makes the plasma frequency about 3% too low."]}, "run_times": {"this_property": ["r²SCAN single point with band energies, 32 runs (12 atoms, 240 k-points): from 24 s (bands at 481 k-points) to 1.8 min (bands at 697 k-points) on 16 vCPUs, summing to 22 min.", "BoltzTraP2, band interpolation and Boltzmann transport, 3 runs (12 atoms, 6 bands): from 13 s (184 irreducible k-points) to 18 s (1,444 irreducible k-points) on 4 vCPUs (Intel Xeon), summing to 45 s.", "BoltzTraP2, band interpolation and Boltzmann transport, 2 runs (12 atoms, 6 bands): 38 s (4,162 irreducible k-points) and 6.1 min (11,858 irreducible k-points) on 32 vCPUs.", "Together these used 9.4 vCPU-hours."]}}